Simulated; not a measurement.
{"formula": "CaZn11Al", "space_group": "C2/m", "property": "Bader charges", "method": {"name": "r²SCAN, with Bader's analysis of the density", "program": "our DFT code", "known_error": "In our tests on over 100 crystals, our DFT code's and VASP's mean charges of an element differed by 0.01 e in the median, and by about 0.3 e at most, in perchlorates, where our DFT code's match a calculation with all the electrons."}, "notes": ["Sites are numbered by element in the order of the structure's list, and are given only where an element's atoms differ by 0.05 e or more.", "A Bader charge is not an oxidation state: in a salt it's usually smaller, and in an alloy it also counts how the atoms share the space.", "Our own script averages the atoms' charges, and gives any maximum of the density on a bond between two like atoms of a non-metal or metalloid to those atoms.", "Electrons between the atoms, as in an electride, count as an atom's unless the density has a maximum there."], "structure": {"cell": {"a": 5.191, "b": 12.452, "c": 6.765, "beta": 112.7}, "sites": [["Ca", "2a", 0, 0, 0], ["Zn", "2c", 0, 0, 0.5], ["Zn", "4e", 0.25, 0.25, 0], ["Zn", "8j", 0.1124, 0.3882, 0.2199], ["Zn", "8j", 0.1764, 0.1779, 0.3541], ["Al", "2d", 0, 0.5, 0.5]], "relaxed_in": "r²SCAN", "starting_structure": "a calculated one from the Alexandria database"}, "values": {"mean_charges_e": {"Ca": 1.34, "Zn": -0.21, "Al": 0.93}, "charges_of_unlike_sites_e": {"Zn1": -0.4, "Zn2": -0.13, "Zn3": -0.29, "Zn4": -0.12}, "mean_basin_volumes_Å3": {"Ca": 13.7, "Zn": 16.0, "Al": 11.6}}, "ground_state": {"method": "r²SCAN", "program": "our DFT code", "energy_above_hull_meV_per_atom": 45, "magnetic_order": "none"}, "run_times": {"this_property": ["Our DFT code, r²SCAN single point with Bader charges (13 atoms, 450 k-points): 22 s on 16 vCPUs (AMD EPYC)."]}}